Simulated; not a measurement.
{"formula": "Ba2SrB6O12", "space_group": "R-3c", "property": "relaxed structure and formation energy", "method": {"name": "r²SCAN", "program": "dft", "known_error": "On oxides and halides in our tests, it missed measured formation enthalpies by 0.07 eV per atom and volumes by 1% on average. Its competing phases and elements may have used any of our builds. Put on one zero, their energies agreed within 0.13 meV per atom in nine of ten, but about one magnetic run in fifty ended in another state."}, "notes": ["A learned potential took the relaxation's first steps, and DFT finished it. No distortion of lower symmetry was looked for, except any that an order of spins or orbitals brings, so the crystal may be unstable against one.", "The hull is built from a list of measured and predicted phases of these elements, in the same method. Most of those were relaxed by a learned potential and then loosely by DFT, which in a few left the potential's cell as it was.", "A label such as O1 counts that element's sites, in the structure's order.", "The formation energy is relative to bcc Ba, fcc Sr (ferromagnetic in r²SCAN, unlike the real metal; the moments lower that metal by about 8 meV per Sr atom), α-rhombohedral B and O₂ molecules.", "Our list of phases has no other structure of this formula, so none was compared.", "The gap in r²SCAN is typically 20 to 30% too narrow, by our tests."], "structure": {"cell": {"a": 7.206, "c": 37.129}, "sites": [["Ba", "12c", 0, 0, 0.148], ["Sr", "6a", 0, 0, 0.25], ["B", "36f", 0.0398, 0.2146, 0.4599], ["O", "36f", 0.0063, 0.2612, 0.7954], ["O", "36f", 0.0381, 0.2077, 0.5412]], "relaxed_in": "r²SCAN", "before_relaxation": {"source": "a guess, made by putting other elements into another crystal's structure, and relaxing or resizing it with learned potentials", "space_group": "R-3c", "cell": {"a": 7.2, "c": 37.754}, "sites": [["Ba", "12c", 0, 0, 0.1486], ["Sr", "6a", 0, 0, 0.25], ["B", "36f", 0.0416, 0.2155, 0.4605], ["O", "36f", 0.0049, 0.2584, 0.7954], ["O", "36f", 0.0399, 0.2085, 0.5402]]}}, "values": {"formation_energy_eV_per_atom": -2.907, "energy_above_hull_meV_per_atom": 2, "cohesive_energy_eV_per_atom": 6.58, "band_gap_eV": 5.37, "gap_is_direct": false, "least_direct_gap_eV": 5.54, "density_g_per_cm3": 3.69, "volume_Å3_per_atom": 13.25, "magnetic_order": "none", "dimensions_of_bonding": 3, "is_polar": false, "nearest_neighbours_Å": {"B–O": 1.32, "Sr–O": 2.51, "Ba–O": 2.78}, "neighbours": {"Ba": "9 O (3 at 2.78, 3 at 2.81 and 3 at 3.02 Å)", "Sr": "6 O at 2.51 Å [SrO₆ trigonal prism]", "B": "3 O (1 at 1.32, 1 at 1.40 and 1 at 1.41 Å)", "O1": "1 B at 1.32 Å, 1 Sr at 2.51 Å and 2 Ba at 2.78 and 2.81 Å", "O2": "2 B at 1.40 and 1.41 Å (123° apart) and 1 Ba at 3.02 Å"}, "shortest_distances_of_other_pairs_Å": {"Ba–B": 3.3, "Ba–Sr": 3.79}, "lowest_mixture_of_other_formulas": [{"formula": "BaB2O4", "space_group": "P2_1/c", "share_of_atoms": 0.667, "formation_energy_eV_per_atom": -2.903, "structure_is_from": "our own calculations"}, {"formula": "SrB2O4", "space_group": "P2_1/c", "share_of_atoms": 0.333, "formation_energy_eV_per_atom": -2.923, "structure_is_by_analogy": true}], "energy_above_that_mixture_meV_per_atom": 2}, "notes_on_the_results": {"notes": ["Through its 9 O, Ba shares a face with 1 Sr, edges with 3 Ba and 3 B, and corners with 3 Sr and 6 B. Through its 6 O, Sr shares faces with 2 Ba, and corners with 6 Ba and 6 B. Through its 3 O, B shares an edge with 1 Ba, and corners with 2 Ba, 1 Sr and 2 B (B–O–B 123°).", "The BaB₂O₄ in the mixture lies 8 meV per atom below a measured form, which is in space group R3c (COD 2015570).", "The SrB₂O₄ in the mixture lies 7 meV per atom below a measured form, which is in space group Pbcn (COD 2004652).", "The relaxed crystal is itself among the listed phases, one built by analogy with a form of Ba₂PbB₆O₁₂.", "No moments survive from a start with parallel spins.", "The band gap is indirect, from a point near k = (0.32, 0.33, 0.81) to Γ. The least direct gap lies at Γ. Here k is in the reciprocal axes of the conventional cell."]}, "run_times": {"relaxation_and_ground_state": ["The learned potential PET-MAD, first guess at the structure, which DFT may not use (42 atoms): 19 s on 4 vCPUs (Intel Xeon).", "r²SCAN single point, 2 runs (42 atoms): 8 s (25 k-points, spin-polarised) and 12 s (75 k-points) on 16 vCPUs (AMD EPYC).", "r²SCAN relaxation (42 atoms, 25 k-points, 5 steps): 14 s on 16 vCPUs (AMD EPYC).", "r²SCAN single point with band energies, 2 runs (42 atoms, 25 k-points): 11 s (bands at 11 k-points) and 12 s (bands at 27 k-points) on 16 vCPUs (AMD EPYC).", "Together these used 16 vCPU-minutes."]}}